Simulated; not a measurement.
{"material": "amorphous Hf₆₂Ta₂₂Si₁₆ oxide", "nominal_atomic_percent": {"Hf": 19.94, "O": 67.85, "Si": 5.14, "Ta": 7.07}, "how_its_cells_were_made": "The learned potential PET-MAD-S 1.6 cooled 6 melts of about 100 atoms (starting temperature 4100 to 4500 K) at 90 to 99 K/ps, with its pressure corrected to DFT's, to 45% of their starting temperature, and then to 300 K in a few ps. VASP, in r²SCAN+rVV10 without spin, then relaxed each glass's atoms and volume at 0 K. Springs kept the hot anions from pairing. So fast a quench leaves more disorder than a real glass has, and the composition may really crystallise or unmix.", "cell": "Number 1 of 6. One cell's values scatter about the glass's.", "atoms_in_the_cell": {"Hf": 20, "O": 70, "Si": 5, "Ta": 8}, "structure": {"method": "A learned potential's quench, last relaxed in r²SCAN+rVV10 by our DFT code.", "cubic_cell_side_angstrom": 10.808, "positions_angstrom": {"Hf": [[9.58, 0.87, 4.73], [0.37, 8.65, 0.52], [3.49, 9.9, 1.01], [1.26, 7.1, 6.49], [7.06, 5.36, 7.95], [1.77, 1.23, 6.5], [9.71, 4.5, 6.08], [8.59, 7.93, 5.52], [3.76, 1.68, 3.7], [10.1, 3.89, 1.73], [2.17, 6.29, 9.53], [0.55, 9.23, 4.07], [3.42, 9.14, 8.57], [9.17, 2.16, 7.98], [9.37, 7.78, 8.7], [5.02, 2.17, 6.71], [5.9, 0.76, 10.16], [2.15, 4.3, 4.28], [5.01, 3.99, 1.62], [0.79, 0.29, 9.48]], "O": [[4.31, 8.79, 6.84], [1.45, 7.04, 0.35], [7.57, 9.48, 2.21], [1.96, 8.26, 5.08], [4.76, 2.53, 0.12], [0.72, 2.53, 1.74], [10.52, 9.35, 9.37], [8.66, 5.64, 9.35], [10.36, 3.9, 8.16], [6.49, 6.99, 9.2], [10.3, 8.58, 2.35], [6.6, 4.49, 2.69], [5.99, 6.26, 6.42], [5.06, 10.72, 3.69], [4.0, 3.58, 5.39], [2.15, 8.85, 2.41], [8.05, 7.23, 3.69], [0.93, 5.13, 5.93], [5.19, 0.18, 1.23], [8.08, 3.74, 7.28], [9.78, 6.0, 2.12], [2.19, 1.62, 10.2], [2.91, 4.47, 9.91], [7.48, 2.25, 9.39], [5.3, 4.13, 7.64], [8.65, 6.24, 6.85], [5.61, 4.97, 10.69], [6.43, 2.66, 5.42], [0.18, 6.28, 8.77], [5.65, 2.21, 2.81], [7.21, 10.5, 9.08], [7.65, 0.9, 4.0], [8.0, 8.81, 7.43], [4.46, 8.24, 4.08], [3.34, 3.5, 2.78], [8.5, 3.4, 0.72], [3.8, 0.78, 5.64], [9.33, 7.85, 0.08], [6.92, 7.1, 1.14], [4.59, 10.02, 9.96], [7.52, 1.02, 0.85], [2.95, 2.62, 7.58], [0.46, 0.01, 0.78], [1.94, 2.31, 4.66], [1.63, 6.2, 3.02], [6.79, 8.9, 5.21], [10.37, 8.06, 6.9], [6.07, 0.08, 6.71], [0.67, 10.75, 5.48], [10.49, 7.1, 4.57], [3.02, 5.89, 7.36], [0.07, 0.39, 3.2], [3.53, 5.88, 4.58], [4.4, 8.21, 1.37], [8.58, 0.53, 6.87], [3.89, 7.33, 9.72], [2.58, 0.7, 2.29], [9.76, 1.51, 9.98], [9.41, 9.59, 4.73], [4.91, 1.59, 8.64], [4.2, 5.89, 1.86], [2.14, 9.56, 10.36], [9.97, 2.5, 5.88], [0.29, 1.38, 7.88], [9.08, 2.61, 3.17], [1.91, 7.92, 8.21], [2.29, 10.69, 7.98], [8.29, 4.59, 4.72], [0.08, 4.48, 3.71], [10.8, 4.53, 10.73]], "Si": [[10.15, 4.98, 9.35], [0.95, 0.99, 1.98], [0.03, 6.1, 3.34], [7.42, 10.35, 7.5], [8.4, 2.04, 10.72]], "Ta": [[3.38, 7.28, 2.92], [6.64, 0.24, 2.53], [7.36, 3.21, 3.85], [5.48, 6.79, 10.76], [4.4, 5.31, 6.28], [8.45, 7.74, 1.97], [5.13, 9.57, 5.35], [3.43, 2.75, 9.47]]}}, "density": {"method": "The volume that VASP's r²SCAN+rVV10 gave after the learned potential's quench.", "known_error": "It was 4% from the measured density (root mean square) in 45 oxide glasses and dense films.", "g_per_cm3": 8.26}, "thermal_conductivity": {"method": "Calculated by the harmonic theory of Allen and Feldman, in r²SCAN+rVV10 without spin, by our plane-wave PAW DFT code. That relaxed the cell's atoms again at its volume, to 0.003 eV/Å, and found its force constants by perturbation theory, at 500 eV and Γ. They were interpolated to 4×4×4 wavevectors, with the long-ranged forces of the Born charges. A mode's diffusivity sums its couplings to the others by the heat flux, and we gave that sum's delta function a Gaussian's standard deviation of 1.1 meV, which is four spacings of the lower half of the modes. The modes have Bose–Einstein statistics, and the structure is frozen at every temperature. Anharmonicity, the long free paths of sound waves, any electrons' heat and a film's interfaces are left out.", "known_error": "It usually reads low, and it failed its check on films. For about 55 bulk oxide glasses at room temperature, it gave a median 0.8 of the measured value, and 0.65 to 1.1 for eight in ten. About a quarter of those were measured as diffusivities, which we multiplied by our own heat capacities. For 19 oxide and nitride films the median was 0.8 too, but that range was 0.5 to 1.6, and it predicted the changes between one laboratory's films no better than assuming none. In–Zn and In–Ga–Zn oxides read 0.45 to 0.75, and no oxide of Hf or Zr could be checked. Other temperatures are nearly unchecked, and the cold values can be much lower still, as Si₃N₄'s was at 100 K.", "at_300_k_w_per_m_k": 0.77, "along_x_y_and_z_at_300_k_w_per_m_k": [0.743, 0.775, 0.792], "by_temperature_w_per_m_k": {"100 K": 0.379, "150 K": 0.522, "200 K": 0.63, "250 K": 0.71, "300 K": 0.77, "400 K": 0.848, "500 K": 0.894, "600 K": 0.922}}, "dielectric_response": {"method": "Perturbation theory in r²SCAN+rVV10 by our DFT code, on a shifted 2×2×2 mesh, with the ions' part from the harmonic modes at Γ. One soft mode can dominate that part in a cell.", "known_error": "These weren't themselves checked against measurements. In 356 oxide cells both constants were a median 2% above those of a method in VASP, whose static constant erred by about 25% against measured oxides. That one was 1.6 to 1.8 times too high for five of nine films with much La or Zr, and only 0.4 to 0.6 of the four highest measured constants, those of Nb₂O₅, SrTa₂O₆, LaLuO₃ and a bismuth borate.", "electronic_dielectric_constant": 4.2, "static_dielectric_constant": 17.0, "mean_born_charges_e": {"Hf": 5.1, "O": -2.38, "Si": 3.54, "Ta": 5.89}}, "run_times": ["r²SCAN+rVV10 relaxation, perturbation theory with a field and Allen–Feldman sums in our DFT code (103 atoms): 740 s on 16 vCPUs (AMD EPYC)."]}